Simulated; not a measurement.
{"formula": "AuIn2Se4", "space_group": "I-4", "property": "optical response and colour of a metal", "method": {"name": "r²SCAN+rVV10", "program": "dft", "known_error": "In our tests on 21 metals, its reflectance near 633 nm missed the measured one by 4 percentage points in the median, but by 19 to 28 in copper, TiN and AuAl₂, and in an earlier test by 38 in VN."}, "notes": ["The spectrum is that of independent particles, without local fields or spin–orbit coupling. The free electrons' damping isn't calculated, but taken as 0.1 eV. The transitions between bands are smeared by 0.1 eV, and their lifetimes, which would smooth peaks and dips, are left out.", "A reflectance is a flat surface's at normal incidence, and the colour is that of its mirror reflection in daylight. They and ε are means over polarisations. The film is free-standing and has that mean ε, and the sunlight is AM1.5G. The sphere is far smaller than the wavelength, and a value for a range is a mean over photon energy.", "The lowest plasmon is taken as the first energy at which ε₁ rises through zero with an ε₂ under 2, or under 5 if that zero is sharp. The strongest peak of energy loss can lie far higher. Over 8 eV ε₁ often grazes zero, so the plasmon can be many eV wide, and another zero could have counted. Its energy hasn't been tested against measurement."], "values": {"unscreened_plasma_energy_of_free_electrons_eV": 2.34, "polarisation_of_plasmon_and_onset": "none, as they are those of the mean ε", "lowest_plasmon_eV": 14.39, "interband_onset_eV": null, "reflectance_percent": {"450 nm": 28, "550 nm": 25, "633 nm": 19, "650 nm": 18}, "permittivity_at_633_nm": {"ε1": 6.3, "ε2": 1.4}, "interband_ε2": {"0.5 eV": 11, "0.75 eV": 9.5, "1 eV": 3.4, "1.25 eV": 1.7, "1.5 eV": 1.6, "2 eV": 1.3, "3 eV": 5.1, "5 eV": 8.3}, "colour_CIELAB": {"L*": 56, "a*": -7, "b*": -6, "C*": 9}, "sunlight_absorbed_by_an_opaque_piece_percent": 72, "daylight_through_a_10_nm_film_percent": 70, "width_of_hyperbolic_range_eV": 0.0, "absorption_of_a_small_sphere_in_water_um2_per_um3": {"400 to 700 nm": 6.6, "700 to 1350 nm": 12}, "mean_interband_ε2_from_800_to_2500_nm": 5.0}, "structure": {"cell": {"a": 5.66, "c": 11.799}, "sites": [["Au", "2a", 0, 0, 0], ["In", "2b", 0, 0, 0.5], ["In", "2c", 0, 0.5, 0.25], ["Se", "8g", 0.2167, 0.2769, 0.8627]], "relaxed_in": "r²SCAN+rVV10", "starting_structure": "a calculated one from the Alexandria database"}, "ground_state": {"method": "r²SCAN+rVV10", "program": "dft", "energy_above_hull_meV_per_atom": 120, "magnetic_order": "none"}, "notes_on_the_results": {"notes": ["The free electrons' plasma energy is 2.34 eV (2.3 across c and 2.4 along c). The mean ε₁ first rises through zero at 1.17 eV, but with an ε₂ of 2.2 that is too damped to count as a plasmon. With such a loss a zero counts only if its width is under a fifth of its energy, and this one's width is 0.25 eV, which depends on the assumed damping. The lowest zero that is sharp, or has little loss, is the plasmon at 14.39 eV. By axis, the lowest plasmons are: none under 8 eV (a zero at 1.22 eV is too damped) across c and 1.10 eV along c.", "Up to 8 eV, the mean ε₂ of the transitions between bands has a local peak of 8.7 at 5.6 eV. It is already over 1 at 0.3 eV, the lowest energy that is looked at, so no onset is given. A clear window, in which it stays under 1 just above the plasmon, is looked for only where the plasmon lies under 5 eV.", "At 633 nm, depending on the polarisation, it reflects 18% across c and 21% along c, a contrast of 3 points.", "Between 0.5 and 5 eV, a small sphere of it in water absorbs with its most prominent peak at 1.04 eV, where its cross-section for each volume is 30 μm² per μm³ and ε is −3.5 + 3.5i for the polarisation that absorbs most. By 5 eV that cross-section has risen further, to 37. The sphere's plasmon needs ε₁ near −3.5 and a small ε₂.", "From 7.09 eV to 7.28 eV, ε₁ is negative for one polarisation and positive for another, and that is the widest of several such stretches. But to count as hyperbolic it has to be larger in size than ε₂ in both, and no such range is 0.05 eV wide. Within that stretch it comes nearest at 7.20 eV, where ε is 0.21 + 5.9i across c and −0.76 + 6.2i along c."]}, "run_times": {"this_property": ["r²SCAN+rVV10 single point with independent-particle optics (7 atoms, 432 k-points, 108 bands, k·p interpolation between the k-points): 2.9 min on 4 vCPUs (Intel Xeon)."]}}